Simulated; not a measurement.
{"formula": "Ca5Sb3", "space_group": "P6_3/mcm", "property": "electric field gradients and quadrupole couplings", "method": {"name": "r²SCAN+rVV10", "program": "dft", "known_error": "In our tests on 74 crystals, none a known magnet or with a U, 83 quadrupole couplings lay typically 10% from the measured ones, but small ones can be far off, and in four salts with nearly degenerate d orbitals Fe's Mössbauer splittings were mostly 1.6 to 3 times too large."}, "notes": ["The gradients are for atoms at rest. Vzz is the tensor's principal value of largest size. A coupling is the size of eQVzz/h, for the isotope's tabulated quadrupole moment Q (Stone, IAEA, INDC(NDS)-0833, 2021). A site's number counts its element's sites in the structure's order.", "Spin–orbit coupling is left out, which can move the gradients at and beside Sb. In our tests it moved some heavy elements' by next to nothing, and Bi's in Bi₂Se₃ by over half.", "The gradients are those of the magnetic state, whose order, uneven filling of the orbitals or slight distortion can give a site a gradient or an asymmetry that the structure's symmetry forbids. Where it makes a site's atoms differ, the largest is given. An NQR line leaves out the hyperfine field of that order, which would split it.", "The remaining notes are on the crystal's structure and ground state.", "A real form can lie above another if it is made at high pressure or temperature. DFT can also misrank two forms, as r²SCAN puts rutile above anatase, and hcp Co above bcc.", "r²SCAN+rVV10 can give a metal moments that are too large, or that the real one lacks, and can choose the wrong order."], "caution": "Some of these results are doubtful; see the notes after them.", "values": {"sites": {"Ca1": {"Vzz_1e21_V_per_m2": 0.37, "asymmetry": 0.0, "isotope": "43Ca", "quadrupole_coupling_size_MHz": 0.364, "highest_NQR_line_MHz": 0.078}, "Ca2": {"Vzz_1e21_V_per_m2": -2.5, "asymmetry": 0.59, "isotope": "43Ca", "quadrupole_coupling_size_MHz": 2.47, "highest_NQR_line_MHz": 0.509}, "Sb": {"Vzz_1e21_V_per_m2": 4.55, "asymmetry": 0.99, "isotope": "121Sb", "quadrupole_coupling_size_MHz": 59.8, "highest_NQR_line_MHz": 15.8}}}, "structure": {"cell": {"a": 9.012, "c": 6.939}, "sites": [["Ca", "4d", "1/3", "2/3", 0], ["Ca", "6g", 0.2519, 0, 0.25], ["Sb", "6g", 0.6114, 0, 0.25]], "relaxed_in": "r²SCAN+rVV10", "starting_structure": "a measured one from the Crystallography Open Database"}, "ground_state": {"method": "r²SCAN+rVV10", "program": "dft", "energy_above_hull_meV_per_atom": 9, "magnetic_order": "ferromagnetic", "kind_of_order_is_decided_in_this_method": false}, "notes_on_the_results": {"notes": ["By Löwdin's projections, Sb's p orbital along the axis of Vzz holds 1.39 electrons, and the two across it 1.42 each on average. These counts move charge from anions to cations, so they compare only between sites with like neighbours, and to about 0.03 electron. In our tests an imbalance of under 0.2 electron followed the gradient poorly.", "At Ca1 and Ca2, a coarser mesh of k-points may change the gradient by up to a quarter, or by 0.04 × 10²¹ V/m² where it is small.", "Where the asymmetry is near 1, Vzz's sign and axis say little.", "The remaining notes are on the crystal's structure and ground state.", "The crystal lies 9 meV per atom above another structure of this formula, one from the Materials Project in space group Pnma.", "The magnetic order is undecided, since a rougher run with opposed spins, which are slight within the atomic spheres, ended near or below parallel spins and wasn't followed up.", "The ground state's bands, in r²SCAN+rVV10, touch or overlap only slightly, and that functional can close a real gap."]}, "run_times": {"this_property": ["r²SCAN+rVV10 single point with electric field gradients, 2 runs (16 atoms, spin-polarised): 43 s (252 k-points) and 56 s (441 k-points) on 16 vCPUs (AMD EPYC).", "r²SCAN+rVV10 single point (16 atoms, 252 k-points, spin-polarised): 56 s on 16 vCPUs (AMD EPYC).", "Together these used 41 vCPU-minutes."]}}